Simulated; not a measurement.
{"formula": "PbSe2", "space_group": "Pa-3", "property": "point defect", "of": {"defect": "P on Se's site"}, "method": {"name": "HSE06 supercell at one k-point, with the atoms held where r²SCAN+rVV10 left them after a search in PBEsol, and corrected for its size", "program": "VASP 6.6.1, with our DFT code for the band gap and the permittivities, and pydefect 0.10.1 for the correction"}, "notes": ["Charges from +1 to −3 were calculated, in a supercell of 48 atoms whose images lie 12.4 Å apart. There, at one mean-value k-point, away from Γ, VASP relaxed 15 defect structures with PBEsol, and then, with r²SCAN+rVV10, the best at each charge that the defect held. A relaxation stops, often at its first step in the second functional, once it is predicted to gain under 4 meV more in the first or 8 meV in the second, and that gain is counted. One that runs out of steps may have up to 50 meV left. The size correction (after Kumagai and Oba) uses a static permittivity of 24.", "Only the nearest neighbours are listed, so longer bonds may be left out.", "The remaining notes are on the crystal's structure and ground state.", "The ground state's two gaps alone don't show whether spin–orbit coupling has inverted the bands.", "Without spin–orbit coupling, the gap in r²SCAN+rVV10 of a compound of Pb, Bi or Po can be far wider than the real one, as it is in PbTe and Bi₂Te₃.", "With spin–orbit coupling a gap in r²SCAN+rVV10 is usually too narrow, unless the bands are inverted, so it needn't be nearer the real one than the gap without."], "caution": "Some of these results are doubtful; see the notes after them.", "structure": {"cell": {"a": 7.179}, "sites": [["Pb", "4a", 0, 0, 0], ["Se", "8c", 0.4048, 0.4048, 0.4048]], "relaxed_in": "r²SCAN+rVV10", "starting_structure": "a calculated one from the Open Quantum Materials Database"}, "values": {"host_band_gap_eV": 0.92, "stable_charges": null, "transition_levels": [{"charges": "0/-1", "above_valence_band_eV": null, "below_conduction_band_eV": null}, {"charges": "-1/-3", "above_valence_band_eV": null, "below_conduction_band_eV": null}]}, "ground_state": {"method": "r²SCAN+rVV10", "program": "our DFT code", "energy_above_hull_meV_per_atom": 67, "magnetic_order": "none"}, "repeats": [{"of": "the study of a defect in HSE06", "report": ["Where the record gives no value, any figure that this repeat has for it isn't a value either.", "Our DFT code repeated one HSE06 run for each charge that counts, on the structure that was picked from VASP's runs, with its own PAW files. Counting from the valence-band top, it has (0/−1) not settled (not settled); (−1/−3) unsettled at 0.18 eV (unsettled at 0.19 eV). VASP's values are in brackets. The gap, the step from the supercell's k-point to the true valence-band top and the permittivity weren't repeated. Our DFT code's orbitals weren't examined, so VASP's runs decide which states count.", "The repeat doesn't remove any doubt that the notes give."], "run_times": {"this_calculation": ["Our DFT code, HSE06 single point, 3 runs (48 atoms, 1 k-point): from 57 s to 76 s (charged cell) on 16 vCPUs (AMD EPYC), summing to 3.3 min.", "pydefect, finite-size charge corrections, 2 runs: 2 to 3 s each on 4 vCPUs (AMD EPYC).", "Our DFT code, r²SCAN+rVV10 single point with band energies (12 atoms, 54 k-points, bands at 26 k-points): 20 s on 4 vCPUs (AMD EPYC).", "Together these used 55 vCPU-minutes."]}}], "notes_on_the_results": {"notes": ["VASP then ran HSE06 on three of the defect's structures and on the perfect cell, with the atoms held. Those are the states that were stable in r²SCAN or might become so, and the hybrid hasn't tested any other charge. The valence-band top is the perfect cell's highest level, moved by r²SCAN's step from its k-point to the true top, and the gap of 0.9 eV is HSE06's by our DFT code. These values leave out spin–orbit coupling, which narrows the ground state's gap by 0.44 eV.", "As the Fermi level rises through the gap, the defect's charge seems to go from 0 to −1, then −3. (0/−1) isn't settled: at a charge of 0, its hole might trap itself in so polar a crystal, and no distortion that would trap it was calculated. (−1/−3) isn't settled: at a charge of −2, not every starting structure settled in the search for a distortion that traps its hole. Whatever that state's energy, the charges −1 and −3 cross 0.19 eV above the valence-band top and 0.73 eV below the conduction-band bottom. The charge of −1 may not be stable at all, since the state at a charge of −2 may lie lower. It isn't known whether the defect can turn positive.", "Counting from the valence-band top, the study from r²SCAN+rVV10's energies, in the same gap, has (0/−1) not settled; (−1/−2) not settled; (−2/−3) not settled. Not all of that study's levels are settled.", "At a charge of −1, it has 1 Se at 2.27 Å, where Se had 1 Se at 2.37 Å. At a charge of −3, it has 1 Se at 2.26 Å, where Se had 1 Se at 2.37 Å, and one Se atom has moved 0.8 Å towards the defect's site.", "In HSE06 some of the charge is in a band at a charge of −2, so that state is left out.", "At a charge of −3 at least one starting structure didn't settle, or rearranged the whole cell, and is left out. Not every starting structure settled in the search for a distortion that traps a hole at a charge of −3, so a lower state at a charge of −2 may have been missed.", "These further numbers aren't settled. A state at a charge of −2 isn't counted, since some of the charge is in a band. If it is counted, then by HSE06's own states, at −1, −2 and −3, (−2/−3) lies 0.08 eV inside the valence band. The energy of so spread a hole depends on the cell. At its one k-point, the perfect crystal's highest filled level lies 0.39 eV below the valence-band top, and the hole gains up to 0.09 eV by exchange with itself.", "The remaining notes are on the crystal's structure and ground state.", "Another structure of this formula, one from the Materials Project in space group I4/mcm, lies 37 meV per atom below the crystal."], "on_the_method": {"known_error": "Only two deep acceptors' levels were checked, which were 0.06 and 0.13 eV deeper than measured."}}, "run_times": {"this_property": ["Our DFT code, r²SCAN single point, 2 runs (12 atoms): 8 s (32 k-points) and 10 s (108 k-points) on 4 vCPUs (AMD EPYC).", "Our DFT code, r²SCAN single point with band energies, 3 runs (12 atoms, 54 k-points): from 10 s (bands at 7 k-points) to 17 s (bands at 36 k-points) on 4 vCPUs (AMD EPYC), summing to 40 s.", "Our DFT code, HSE06 single point with band energies (12 atoms, 54 k-points, bands at 2 k-points): 82 s on 16 vCPUs (AMD EPYC).", "Our DFT code, r²SCAN single point with band energies (12 atoms, 54 k-points, bands at 4 k-points): 8 s on 4 vCPUs (AMD EPYC).", "Our DFT code, r²SCAN DFPT Γ-point phonons, permittivity and Born charges with their ground state (12 atoms, 54 k-points, 6×6×6 k-mesh for the density and further k-points of its own for the field's response): 64 s on 16 vCPUs (AMD EPYC).", "pydefect, finite-size charge corrections, 22 runs: 2 to 4 s each on 4 vCPUs, summing to 55 s.", "Its runs, timed or not, include those on the perfect crystal, and the semilocal search for the defect's structures."]}}